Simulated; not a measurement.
{"formula": "HfSiO4", "space_group": "I4_1/amd", "property": "point defect", "of": {"defect": "Hf on Si's site"}, "method": {"name": "HSE06 supercell at one k-point, with the atoms held where r²SCAN left them after a search in PBEsol, and corrected for its size", "program": "VASP 6.6.1, with our DFT code for the band gap and the permittivities, and pydefect 0.10.1 for the correction", "known_error": "This sort of defect wasn't checked systematically, but donors' levels deeper than 0.1 eV were 0.3 eV from measured ones on average, and anion vacancies' 0.5 eV."}, "notes": ["Charges from +2 to −4 were calculated, in a supercell of 96 atoms whose images lie 11.1 Å apart. There, at one k-point, VASP relaxed 22 defect structures with PBEsol, and then, with r²SCAN, the best at each charge that the defect held. A relaxation stops, often at its first step in the second functional, once it is predicted to gain under 4 meV more in the first or 8 meV in the second, and that gain is counted. One that runs out of steps may have up to 50 meV left. The size correction (after Kumagai and Oba) uses a static permittivity of 11.6.", "VASP then ran HSE06 on seven of the defect's structures and on the perfect cell, with the atoms held. Those are the states that were stable in r²SCAN or might become so, and the hybrid hasn't tested any other charge. The valence-band top is the perfect cell's highest level, moved by r²SCAN's step from its k-point to the true top, and the gap of 7.2 eV is HSE06's by our DFT code. These values leave out spin–orbit coupling, which hardly changes the ground state's gap.", "An electron that might trap itself beside it wasn't sought. This Hf has no valence electron left to give once the defect's charge is 0, so at +2 the further holes are on the host's atoms, some of which may have formed a new bond. Only the nearest neighbours are listed, so longer bonds may be left out.", "The remaining notes are on the crystal's structure and ground state.", "The gap in r²SCAN is typically 20 to 30% too narrow, by our tests."], "caution": "Some of these results are doubtful; see the notes after them.", "structure": {"origin_choice": 2, "cell": {"a": 6.582, "c": 5.971}, "sites": [["Hf", "4a", 0, 0.75, 0.125], ["Si", "4b", 0, 0.25, 0.375], ["O", "16h", 0, 0.0654, 0.1949]], "relaxed_in": "r²SCAN", "starting_structure": "a measured one from the Crystallography Open Database"}, "values": {"host_band_gap_eV": 7.24, "stable_charges": null, "transition_levels": [{"charges": "+2/0", "above_valence_band_eV": null, "below_conduction_band_eV": null}, {"charges": "0/-2", "above_valence_band_eV": 6.56, "below_conduction_band_eV": 0.68}, {"charges": "-2/-4", "above_valence_band_eV": 7.18, "below_conduction_band_eV": 0.06}]}, "ground_state": {"method": "r²SCAN", "program": "our DFT code", "energy_above_hull_meV_per_atom": 0, "magnetic_order": "none"}, "notes_on_the_results": {"notes": ["The study in r²SCAN has these doubts. A hole traps itself beside it by 0.21 eV, and in the perfect crystal by 0.36 eV, so the defect hardly binds it, and the energy and levels at a charge of +1 aren't counted. The hybrid ran only on its structures, so a level beside a charge of +1 isn't settled here either.", "As the Fermi level rises through the gap, the defect's charge seems to go from +2 to 0, then −2, then −4. (+2/0) isn't settled, and came out 0.08 eV above the valence-band top and 7.16 eV below the conduction-band bottom. It takes more than one electron at once (negative U), and there the charge +1 lies 0.25 eV higher. (0/−2) lies 6.56 eV above the valence-band top and 0.68 eV below the conduction-band bottom. It takes more than one electron at once (negative U), and there the charge −1 lies 0.30 eV higher. (−2/−4) lies 7.18 eV above the valence-band top and 0.06 eV below the conduction-band bottom. It takes more than one electron at once, but there the charge −3 lies 0.02 eV higher, so near that a negative U isn't shown.", "Counting from the valence-band top, the study from r²SCAN's energies, in the same gap, has (+1/0) at 0.21 eV; (0/−2) at 6.51 eV; (−2/−3) at 7.09 eV; (−3/−4) at 7.11 eV. Not all of that study's levels are settled.", "At a charge of 0, it has 4 O at 1.88 Å, where Si had 4 O at 1.62 Å. At a charge of −2, it has 4 O at 1.90 to 2.02 Å, where Si had 4 O at 1.62 Å, and lies 0.4 Å off the site. At a charge of +2, it has 5 O at 1.88 to 2.23 Å, where Si had 4 O at 1.62 Å, and lies 1.1 Å off the site, and one O atom has moved 0.9 Å off its site. At a charge of −4, it has 4 O at 1.95 to 2.10 Å, where Si had 4 O at 1.62 Å, and lies 0.6 Å off the site, and 3 O atoms have moved 0.6 to 0.7 Å away from the defect's site.", "At a charge of +2, HSE06 leaves a force of 0.9 eV/Å, net of any in the perfect cell, on an atom, so that state might gain up to some tenths of an eV by relaxing.", "Where Hf has a partly filled d or f shell, its levels are less sure, since its structures and spins are r²SCAN's, and a hybrid too can misplace such a shell. So near the valence-band top, and at so high a charge, (+2/0) may not lie in the gap at all, given the error of the correction for the cell's size. So near the conduction-band bottom, and at so high a charge, (−2/−4) may not lie in the gap at all, given the error of the correction for the cell's size.", "The level (−2/−4) lies so near the conduction-band bottom that the charge −4 may not be stable. In the study in r²SCAN, but for the move of the conduction-band bottom to HSE06's, the last electron at a charge of −2 and −4 is bound hardly more deeply, if at all, than one that traps itself in the perfect crystal, which gains 0.55 eV with its self-interaction avoided. So it may belong or pass to the host, and those charges may not be stable. HSE06 often makes so wide a gap too narrow, by a few tenths of an eV or, in the widest, by over 2 eV, so levels may lie further from one edge or both than is given, and one just inside the true gap may be missed."]}, "run_times": {"this_property": ["Our DFT code, r²SCAN single point (12 atoms, 4×4×4 k-mesh): 5 s on 4 vCPUs (AMD EPYC).", "Our DFT code, HSE06 single point with band energies (12 atoms, 45 k-points, bands at 4 k-points): 83 s on 16 vCPUs (Intel Xeon).", "Our DFT code, r²SCAN single point with band energies (12 atoms, 192 k-points, bands at 4 k-points): 13 s on 4 vCPUs (Intel Xeon).", "Our DFT code, r²SCAN DFPT Γ-point phonons, permittivity and Born charges with their ground state (12 atoms, 4×4×4 k-mesh): 2.5 min on 16 vCPUs (AMD EPYC).", "pydefect, finite-size charge corrections, 35 runs: 2 to 4 s each on 4 vCPUs (AMD EPYC), summing to 85 s.", "Its runs, timed or not, include those on the perfect crystal, and the semilocal search for the defect's structures."]}}